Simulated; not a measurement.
{"formula": "LiTl2ScF6", "space_group": "Fm-3m", "property": "Bader charges", "method": {"name": "r²SCAN, with Bader's analysis of the density", "program": "our DFT code", "known_error": "In our tests on over 100 crystals, our DFT code's and VASP's mean charges of an element differed by 0.01 e in the median, and by about 0.3 e at most, in perchlorates, where our DFT code's match a calculation with all the electrons."}, "notes": ["A Bader charge is not an oxidation state: in a salt it's usually smaller, and in an alloy it also counts how the atoms share the space.", "Our own script averages the atoms' charges, and gives any maximum of the density on a bond between two like atoms of a non-metal or metalloid to those atoms.", "The values leave out spin–orbit coupling.", "The remaining notes are on the crystal's structure and ground state.", "The gap of a halide in r²SCAN is typically 25 to 35% too narrow, by our tests.", "With spin–orbit coupling a gap in r²SCAN is usually too narrow, so it needn't be nearer the real one than the gap without."], "values": {"mean_charges_e": {"Li": 0.93, "Tl": 0.88, "Sc": 2.23, "F": -0.82}, "mean_basin_volumes_Å3": {"Li": 3.4, "Tl": 24.9, "Sc": 8.0, "F": 13.9}}, "structure": {"cell": {"a": 8.334}, "sites": [["Li", "4a", 0, 0, 0], ["Tl", "8c", 0.25, 0.25, 0.25], ["Sc", "4b", 0.5, 0.5, 0.5], ["F", "24e", 0.2563, 0, 0]], "relaxed_in": "r²SCAN", "starting_structure": "a calculated one from the Alexandria database"}, "ground_state": {"method": "r²SCAN", "program": "our DFT code", "energy_above_hull_meV_per_atom": 0, "magnetic_order": "none"}, "run_times": {"this_property": ["Our DFT code, r²SCAN single point with Bader charges (10 atoms, 7×7×7 k-mesh): 13 s on 4 vCPUs (Intel Xeon)."]}}